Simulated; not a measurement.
{"series": "CH2NC(CH3)NC*, on the clean faces of conductors", "what_changes": "the face", "about": "These values are gathered from the members' own records, and the series may have further members that aren't given here. A pair of members is compared in the methods that have both. The methods disagree on it if two put it in opposite orders, each by more than any stated margin, and it's otherwise too close to tell if one is within that margin. Signs are counted likewise. A percentage is null where the mean size is within the margin. Agreement between methods doesn't show that they're right.", "quantities": [{"quantity": "the energy of 4 CH4(g) + 2 NH3(g) → CH2NC(CH3)NC* + 8.5 H2(g), in eV", "methods_and_checks": ["Plane-wave PAW DFT. rev-vdW-DF2 made the structures and vibrations, from starts that learned potentials proposed, and r²SCAN+rVV10, optB88-vdW and RPBE are single points on those structures. optB88-vdW is close kin to rev-vdW-DF2, so their agreement shows little, and RPBE has no dispersion, so it binds large fragments too weakly. A star marks what is adsorbed. Each fragment is alone in its cell on a clean face, where a film that grows is crowded and rough. Energies are electronic, with no zero-point energy unless they say so. Against 9 binding energies of H, O and small molecules on Ru, Rh and Ir, derived from measurements, the mean absolute error was 0.33 eV (29% of the mean size) in rev-vdW-DF2, 0.49 (43%) in r²SCAN+rVV10, 0.33 (29%) in optB88-vdW and 0.29 (25%) in RPBE. In rev-vdW-DF2, all of them were too strong. RPBE's error is mostly that of NH₃ and two alkanes, which it binds too weakly or not at all. In rev-vdW-DF2, 7 differences between them of over 0.2 eV (0.61 on average) were 25% off, and 100% had the right sign. So rev-vdW-DF2 missed our pass mark (0.2 eV and 25%, with differences under 50% off and 85% right in sign). Trends between faces are barely tested. No measured case had a halogen, a precursor or a large ligand, or was on Mo or a compound."], "members": [{"member": "Co(0001)", "rev-vdW-DF2": 4.86, "r²SCAN+rVV10": 5.64, "optB88-vdW": 4.86, "RPBE": 7.06}, {"member": "CoSi(100)", "rev-vdW-DF2": 4.99, "r²SCAN+rVV10": 5.65, "optB88-vdW": 4.9, "RPBE": 6.67}, {"member": "Ir(111)", "rev-vdW-DF2": 3.95, "r²SCAN+rVV10": 4.43, "optB88-vdW": 3.97, "RPBE": 5.93}, {"member": "Ni(111)", "rev-vdW-DF2": 4.75, "r²SCAN+rVV10": 5.63, "optB88-vdW": 4.66, "RPBE": 6.75}, {"member": "Rh(111)", "rev-vdW-DF2": 4.21, "r²SCAN+rVV10": 4.73, "optB88-vdW": 4.19, "RPBE": 6.18}, {"member": "Ru(0001)", "rev-vdW-DF2": 3.95, "r²SCAN+rVV10": 4.52, "optB88-vdW": 3.94, "RPBE": 5.92}, {"member": "Ru(10-15)", "rev-vdW-DF2": 3.4, "r²SCAN+rVV10": 3.93, "optB88-vdW": 3.44, "RPBE": 5.67}, {"member": "δ-Ni₂Si(100)", "rev-vdW-DF2": 5.55, "r²SCAN+rVV10": 6.17, "optB88-vdW": 5.46, "RPBE": 7.31}], "agreement": {"margin": 0.05, "all methods but RPBE": {"on_each_member's_sign": {"agree": 8, "disagree": 0}, "on_each_pair's_order": {"agree": 24, "disagree": 0, "too_close_to_tell": 4}}, "all methods": {"on_each_member's_sign": {"agree": 8, "disagree": 0}, "on_each_pair's_order": {"agree": 24, "disagree": 2, "too_close_to_tell": 2}}, "r²SCAN+rVV10 against rev-vdW-DF2": {"on_each_member's_sign": {"agree": 8, "disagree": 0}, "on_each_pair's_order": {"agree": 24, "disagree": 0, "too_close_to_tell": 4}, "mean_difference": 0.63, "mean_absolute_difference_as_percent_of_the_mean_size": 14.1, "mean_absolute_difference_in_changes_between_members_as_percent_of_their_mean_size": 19.3}, "optB88-vdW against rev-vdW-DF2": {"on_each_member's_sign": {"agree": 8, "disagree": 0}, "on_each_pair's_order": {"agree": 26, "disagree": 0, "too_close_to_tell": 2}, "mean_difference": -0.03, "mean_absolute_difference_as_percent_of_the_mean_size": 1.0, "mean_absolute_difference_in_changes_between_members_as_percent_of_their_mean_size": 7.4}, "RPBE against rev-vdW-DF2": {"on_each_member's_sign": {"agree": 8, "disagree": 0}, "on_each_pair's_order": {"agree": 25, "disagree": 2, "too_close_to_tell": 1}, "mean_difference": 1.98, "mean_absolute_difference_as_percent_of_the_mean_size": 44.4, "mean_absolute_difference_in_changes_between_members_as_percent_of_their_mean_size": 27.3}}}]}